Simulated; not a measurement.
{"series": "Rh(111) | 3 atomic planes of N-terminated TiN(111) | another conductor", "what_changes": "that conductor, and with it the match of the lattices", "about": "These values are gathered from the members' own records, and the series may have further members that aren't given here. A pair of members is compared in the methods that have both. The methods disagree on it if two put it in opposite orders, each by more than any stated margin, and it's otherwise too close to tell if one is within that margin. Signs are counted likewise. A percentage is null where the mean size is within the margin. Agreement between methods doesn't show that they're right.", "quantities": [{"quantity": "the specific resistance at 300 K, in fΩ m²", "methods_and_checks": ["Landauer transmission at zero bias between perfect leads, by plane-wave DFT, with every method on one structure. The value is 1/G − (1/G₁ + 1/G₂)/2, where G₁ and G₂ are the ballistic conductances of the two leads alone. This method missed its lab check. On sharp joins of 27 pairs of elemental metals, the main method differed from the resistances measured in cold, mostly sputtered multilayers by a factor of 1.8 on average, with 16 too high, and several off by over threefold. A magnet counted by a quarter of the sum of its two spins' resistances. Without the 4 pairs that mix most in those samples the mean factor was 1.6. Where two pairs' measurements differ by over 75%, it ordered them rightly 83% of the time. Through a layer of h-BN it was many orders of magnitude under the one measurement, whose transferred sheet may not have been in clean contact. We found no usable measurement for a conducting liner, a residue or a compound's join."], "members": [{"member": "Rh(111)", "note": "9:7:9 cells of Rh:TiN:Rh, with their closest rows of metal atoms 19° apart and strains of up to 1.2%. Other forms, in r²SCAN: 2.83 (0.01 J/m² higher).", "r²SCAN": 2.71, "PBEsol": 2.21, "LAK": 3.13}, {"member": "Ru(0001)", "note": "9:7:9 cells of Ru:TiN:Rh, with their closest rows of metal atoms 19° apart and strains of up to 1.4%.", "r²SCAN": 3.07, "PBEsol": 2.59, "LAK": 3.51}], "agreement": {"margin": 0.02, "all methods": {"on_each_member's_sign": {"agree": 2, "disagree": 0}, "on_each_pair's_order": {"agree": 1, "disagree": 0}}, "PBEsol against r²SCAN": {"on_each_member's_sign": {"agree": 2, "disagree": 0}, "on_each_pair's_order": {"agree": 1, "disagree": 0}, "mean_difference": -0.49, "mean_absolute_difference_as_percent_of_the_mean_size": 17.0, "mean_absolute_difference_in_changes_between_members_as_percent_of_their_mean_size": 5.6}, "LAK against r²SCAN": {"on_each_member's_sign": {"agree": 2, "disagree": 0}, "on_each_pair's_order": {"agree": 1, "disagree": 0}, "mean_difference": 0.43, "mean_absolute_difference_as_percent_of_the_mean_size": 14.9, "mean_absolute_difference_in_changes_between_members_as_percent_of_their_mean_size": 5.6}}}, {"quantity": "the work of adhesion (the least, where several interfaces were parted), in J/m²", "methods_and_checks": ["Plane-wave DFT, at 0 K, with the other methods as single points. Works of adhesion missed our lab check, on 12 similar pairs, nearly all with Cu. Clean cells at 0 K differed from the measurements, most of which were made hot, by 99% of their size on average (10 too high)."], "members": [{"member": "Rh(111)", "note": "9:7:9 cells of Rh:TiN:Rh, with their closest rows of metal atoms 19° apart and strains of up to 1.2%.", "r²SCAN": 2.73, "PBEsol": 3.05, "RPBE": 1.75}, {"member": "Ru(0001)", "note": "9:7:9 cells of Ru:TiN:Rh, with their closest rows of metal atoms 19° apart and strains of up to 1.4%.", "r²SCAN": 1.93, "PBEsol": 2.3, "RPBE": 1.09}], "agreement": {"margin": 0.05, "all methods": {"on_each_member's_sign": {"agree": 2, "disagree": 0}, "on_each_pair's_order": {"agree": 1, "disagree": 0}}, "PBEsol against r²SCAN": {"on_each_member's_sign": {"agree": 2, "disagree": 0}, "on_each_pair's_order": {"agree": 1, "disagree": 0}, "mean_difference": 0.345, "mean_absolute_difference_as_percent_of_the_mean_size": 14.8, "mean_absolute_difference_in_changes_between_members_as_percent_of_their_mean_size": 6.3}, "RPBE against r²SCAN": {"on_each_member's_sign": {"agree": 2, "disagree": 0}, "on_each_pair's_order": {"agree": 1, "disagree": 0}, "mean_difference": -0.91, "mean_absolute_difference_as_percent_of_the_mean_size": 39.1, "mean_absolute_difference_in_changes_between_members_as_percent_of_their_mean_size": 17.5}}}]}